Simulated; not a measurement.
{"formula": "CaF2", "space_group": "Fm-3m", "property": "the elastic constants, and the bulk, shear and Young's moduli", "method": {"name": "small strains, starting from the crystal as relaxed in PBE", "program": "our DFT code", "run_in": "PBE", "as_run": ["Our DFT code strained the relaxed crystal, in PBE."], "in_general": "The cell is strained slightly along each independent direction, its atoms are relaxed, and the elastic constants are read from the stresses, in the ground state's own method and magnetic order. The moduli are Hill's means for a dense polycrystal at 0 K. They say how a perfect crystal gives at first, and nothing of when it yields or breaks. Our DFT code, VASP or ABINIT gives the forces and stresses, and our own scripts fit the constants to them. Outside our DFT code they also relax the atoms, and they correct VASP's stress for its cutoff."}, "notes": ["Our DFT code strained the relaxed crystal, in PBE."], "values": {"bulk_modulus_in_GPa": 78, "shear_modulus_in_GPa": 38, "Young's_modulus_in_GPa": 98}, "structure": {"cell": {"a": 5.51}, "sites": [["Ca", "4a", 0, 0, 0], ["F", "8c", 0.25, 0.25, 0.25]], "relaxed_in": "PBE", "starting_structure": "a measured one from the Crystallography Open Database"}, "notes_on_the_results": {"notes": ["Elastic constants in GPa (atoms relaxed under strains of about 1%): C₁₁ = 154, C₁₂ = 39.5, C₄₄ = 28.7.", "A polycrystal, by Hill's mean: bulk modulus 77.7 GPa, shear modulus 38.0 GPa, Young's modulus 98.0 GPa, Poisson's ratio 0.29."]}, "run_times": {"this_calculation": ["Our DFT code, PBE relaxation in a fixed cell for the elastic constants, 2 runs (3 atoms, 432 k-points): 2 s (3 steps) and 2 s (2 steps) on 4 vCPUs (Intel Xeon)."]}}